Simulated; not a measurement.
{"formula": "BaCaSbI", "space_group": "R-3m", "property": "effective masses", "method": {"name": "r²SCAN+rVV10 without spin–orbit coupling or phonons, as the bare bands' conductivity masses, averaged over each edge's carriers at 300 K", "program": "The DFT code and BoltzTraP2 26.3.1", "known_error": "We have no test on bands as narrow as its holes', whose masses depend strongly on the functional, and whose real carriers often hop as small polarons, while in our tests the electrons' masses of 12 semiconductors were 8% off HSE06's."}, "notes": ["A carrier's mass is the harmonic mean over directions.", "The distance to the next band is the least at one k-point, among the states within 0.1 eV of the edge.", "Spin–orbit coupling on its heavy atoms can change the masses markedly.", "Coordinates of k are in the reciprocal axes of the conventional cell.", "The remaining notes are on the crystal's structure and ground state.", "The gap in r²SCAN+rVV10 is typically 20 to 30% too narrow, by our tests.", "With spin–orbit coupling a gap in r²SCAN+rVV10 is usually too narrow, so it needn't be nearer the real one than the gap without."], "caution": "Some of these results are doubtful; see the notes after them.", "values": {"electron_mass_mₑ": 0.62, "electron_masses_by_direction_mₑ": {"in the ab plane": 0.59, "along c": 0.69}, "electron_density_of_states_mass_mₑ": 1.3, "effective_density_of_conduction_states_at_300_K_per_cm3": 3.9e+19, "conduction_bottom_at": "zone-boundary point k = (0, 0.5, 1)", "distance_to_the_next_conduction_band_eV": 0.47, "hole_mass_mₑ": 7.2, "hole_masses_by_direction_mₑ": {"in the ab plane": 6.4, "along c": 9.6}, "hole_density_of_states_mass_mₑ": 10, "effective_density_of_valence_states_at_300_K_per_cm3": 8e+20, "valence_top_at": "Γ", "distance_to_the_next_valence_band_eV": 0.0}, "structure": {"cell": {"a": 5.21, "c": 43.237}, "sites": [["Ba", "6c", 0, 0, 0.0962], ["Ca", "6c", 0, 0, 0.3068], ["Sb", "6c", 0, 0, 0.381], ["I", "6c", 0, 0, 0.1994]], "relaxed_in": "r²SCAN+rVV10", "starting_structure": "a calculated one from the Alexandria database"}, "ground_state": {"method": "r²SCAN+rVV10", "program": "dft", "energy_above_hull_meV_per_atom": 41, "magnetic_order": "none"}, "notes_on_the_results": {"notes": ["With spin–orbit coupling the valence top is at the zone-boundary point k = (0, 0, 1.5), so the holes' masses may differ from these."]}, "run_times": {"this_property": ["r²SCAN+rVV10 single point with band energies (8 atoms, 49 k-points, bands at 21 k-points): 17 s on 4 vCPUs (Intel Xeon).", "r²SCAN+rVV10 single point with band energies, 5 runs (8 atoms, 49 k-points): from 9 s (bands at 320 k-points) to 21 s (bands at 158 k-points) on 16 vCPUs, summing to 73 s.", "BoltzTraP2, band interpolation and Boltzmann transport (8 atoms, 7 bands, 565 irreducible k-points): 11 s on 4 vCPUs (AMD EPYC).", "Together these used 21 vCPU-minutes."]}}